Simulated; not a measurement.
{"formula": "HgHI", "space_group": "C2", "property": "band gap", "method": {"name": "HSE06, without phonons or spin–orbit coupling, but for the values that name the coupling", "program": "dft", "known_error": "In our tests on 150 semiconductors to which it gave 1 to 4 eV, HSE06 missed the measured gap by 0.3 eV on average, and was up to about 1 eV too narrow in ionic ones."}, "notes": ["HSE06's band edges were sought on its k-mesh, at points where the ground state's bands lie at or near their edges, and where its own levels pointed to a narrower gap. So a place that symmetry doesn't fix is usually taken from those bands, and is only rough.", "The change that spin–orbit coupling makes to the gap is from HSE06 made self-consistent with it.", "In our tests on 16 gaps under 4 eV, HSE06 with the coupling was 0.2 eV narrower than measured on average, and it can be 1 eV narrower in an ionic crystal.", "Coordinates of k are in the reciprocal axes of the conventional cell."], "values": {"band_gap_eV": 2.74, "gap_type": "indirect", "valence_top_at": "near k = (0.25, 0.01, −0.4)", "conduction_bottom_at": "Γ", "least_direct_gap_eV": 2.78, "least_direct_gap_at": "Γ", "band_gap_with_spin_orbit_eV": 2.52, "gap_type_with_spin_orbit": "direct, or nearly so", "least_direct_gap_with_spin_orbit_eV": 2.52}, "structure": {"cell": {"a": 4.304, "b": 7.372, "c": 11.262, "beta": 91.26}, "sites": [["Hg", "4c", 0.0689, 0, 0.3874], ["H", "4c", 0.0739, 0.0036, 0.0178], ["I", "4c", 0.0142, 0.6635, 0.2364]], "relaxed_in": "r²SCAN+rVV10", "starting_structure": "a calculated one from the Open Quantum Materials Database"}, "ground_state": {"method": "r²SCAN+rVV10", "program": "dft", "energy_above_hull_meV_per_atom": 41, "band_gap_eV": 2.23, "band_gap_with_spin_orbit_eV": 2.0, "magnetic_order": "none"}, "notes_on_the_results": {"notes": ["The remaining notes are on the crystal's structure and ground state.", "The crystal's relaxation began in space group P1 with 6 atoms in the primitive cell, and ended within 0.03 Å of the higher symmetry of space group C2."]}, "run_times": {"this_property": ["HSE06 single point with band energies, 2 runs (6 atoms): 15 s (24 k-points, bands at 3 k-points) and 20 s (60 k-points, bands at 7 k-points) on 16 vCPUs.", "HSE06+SOC single point with band energies (6 atoms, 24 k-points, bands at 3 k-points): 58 s on 16 vCPUs (AMD EPYC).", "Together these used 25 vCPU-minutes."]}}